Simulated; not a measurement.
{"formula": "KSnPS4", "space_group": "P2_1/c", "property": "lattice thermal conductivity", "of": {"temperature_K": 300}, "method": {"name": "the phonons' Boltzmann equation with three-phonon, four-phonon and isotope scattering, and wave-like tunnelling between branches, on forces from r²SCAN", "program": "The DFT code, phono3py 4.13 and FourPhonon 1.3, with our own scripts for the force constants", "known_error": "In our test of r²SCAN near 300 K on 7 crystals with such strongly damped phonons, it was typically a factor of 1.4 from the measured value, and mostly too low."}, "notes": ["The conductivity is a mean over directions, for the perfect lattice as it is at 0 K, whether or not that survives to this temperature.", "The force constants were fitted to the forces in 70 randomly displaced supercells, with Born charges found by perturbation theory with r²SCAN.", "The strongest bonds set the cubic forces' share, which says little of a loosely held atom.", "The carriers' medians are weighted by the heat that each mode carries, and that of the free path needn't be the product of the other two. These medians follow whichever modes still carry the heat, so more scattering can raise them.", "Branches are counted from the lowest at each wavevector.", "The phonons' mesh has 225 wavevectors, and a listed mode's share of the heat is that of all its equivalent wavevectors together. The modes nearest Γ also stand for the longer waves that the mesh misses, so their shares, and those of the lowest frequencies, depend on the mesh. The four-phonon rates are sampled at random, so the lifetime and share of a mode that is scattered mostly that way can be far off.", "Tunnelling between branches is in the conductivity, and is left out of the shares of the heat and of the medians.", "An element's sites are numbered in the order in which the structure lists them.", "Wavevectors q are in the reciprocal axes of the conventional cell.", "The values leave out spin–orbit coupling.", "The remaining notes are on the crystal's structure and ground state.", "The gap in r²SCAN is typically 20 to 30% too narrow, by our tests."], "caution": "Some of these results are doubtful; see the notes after them.", "values": {"conductivity_W_per_m_K": 0.44, "conductivity_by_axis_W_per_m_K": {"a": 0.42, "b": 0.48, "c": 0.33}, "principal_conductivities_W_per_m_K": [0.33, 0.48, 0.5], "isotopically_pure_conductivity_W_per_m_K": 0.44, "conductivity_in_100_nm_grains_W_per_m_K": 0.42, "conductivity_by_axis_within_one_100_nm_grain_W_per_m_K": {"a": 0.4, "b": 0.46, "c": 0.31}, "frequency_below_which_heat_is_carried_in_100_nm_grains_cm-1": {"50%": 24, "90%": 119}, "percent_of_heat_by_the_lowest_three_branches_in_100_nm_grains": 64, "lattice_thermal_diffusivity_mm2_per_s": 0.32, "isochoric_heat_capacity_MJ_per_m3_K": 1.37, "heat_carriers": {"median_free_path_nm": 6.7, "median_speed_km_per_s": 1.5, "median_lifetime_ps": 4.0, "percent_of_heat_capacity_that_carries_half_the_heat": 0.67}, "frequency_below_which_heat_is_carried_cm-1": {"50%": 22, "90%": 109}, "percent_of_heat_by_frequency_cm-1": {"0 to 25": 56, "25 to 50": 23, "50 to 75": 6, "75 to 100": 4, "100 to 125": 3, "125 to 150": 1, "150 to 175": 1, "175 to 200": 0, "200 to 225": 1, "over 225": 5}, "percent_of_heat_by_branch": {"1": 28, "2": 24, "3": 16, "4": 3, "5": 3, "6": 2, "7 to 84": 24}, "modes_that_carry_the_most_heat": [{"branch": 1, "at": "q = (1/9, 1/5, −2/9)", "equivalent_wavevectors": 4, "frequency_cm-1": 12, "speed_km_per_s": 2.3, "lifetime_ps": 11, "percent_of_heat": 4.0}, {"branch": 3, "at": "q = (0, 1/5, 0)", "equivalent_wavevectors": 2, "frequency_cm-1": 17, "speed_km_per_s": 2.8, "lifetime_ps": 12, "percent_of_heat": 3.2}, {"branch": 1, "at": "q = (0, 0, 1/5)", "equivalent_wavevectors": 2, "frequency_cm-1": 13, "speed_km_per_s": 2.3, "lifetime_ps": 12, "percent_of_heat": 2.7}, {"branch": 2, "at": "q = (1/9, 1/5, −2/9)", "equivalent_wavevectors": 4, "frequency_cm-1": 17, "speed_km_per_s": 1.9, "lifetime_ps": 10, "percent_of_heat": 2.6}, {"branch": 2, "at": "q = (1/9, 0, −1/45)", "equivalent_wavevectors": 2, "frequency_cm-1": 13, "speed_km_per_s": 2.0, "lifetime_ps": 14, "percent_of_heat": 2.3}, {"branch": 2, "at": "q = (0, 1/5, 0)", "equivalent_wavevectors": 2, "frequency_cm-1": 12, "speed_km_per_s": 2.1, "lifetime_ps": 14, "percent_of_heat": 2.1}, {"branch": 1, "at": "q = (1/9, 1/5, −1/45)", "equivalent_wavevectors": 4, "frequency_cm-1": 11, "speed_km_per_s": 1.9, "lifetime_ps": 9.0, "percent_of_heat": 2.1}, {"branch": 3, "at": "q = (1/9, 0, −2/9)", "equivalent_wavevectors": 2, "frequency_cm-1": 18, "speed_km_per_s": 2.4, "lifetime_ps": 8.2, "percent_of_heat": 2.0}], "heat_capacity_weighted_anharmonic_linewidth_percent_of_frequency": 8.0, "cubic_forces_at_classical_thermal_displacements_percent_of_harmonic": 18, "four_phonon_percent_of_heat_carrying_phonons_scattering": 17, "tunnelling_percent_of_conductivity": 49}, "structure": {"cell": {"a": 6.928, "b": 12.227, "c": 11.417, "beta": 128.96}, "sites": [["K", "4e", 0.1074, 0.1049, 0.3716], ["Sn", "4e", 0.299, 0.6285, 0.6148], ["P", "4e", 0.3437, 0.1621, 0.1336], ["S", "4e", 0.1293, 0.2354, 0.6458], ["S", "4e", 0.127, 0.0833, 0.9276], ["S", "4e", 0.3886, 0.75, 0.8494], ["S", "4e", 0.4911, 0.5466, 0.1963]], "relaxed_in": "r²SCAN", "starting_structure": "a measured one from the Crystallography Open Database"}, "ground_state": {"method": "r²SCAN", "program": "dft", "energy_above_hull_meV_per_atom": 0, "magnetic_order": "none"}, "notes_on_the_results": {"notes": ["The direction of the lowest principal value lies 5° from c.", "The conductivity would be 12% higher without four-phonon scattering, and unchanged in the relaxation-time approximation.", "Our own correction for the longest sound waves, which phono3py's mesh samples poorly, gives 8% of the conductivity.", "The grains' walls are taken to scatter every phonon. The conductivity in grains includes 0.22 W/(m K) of tunnelling, which was calculated again with the walls' scattering added to the modes' widths. The values by axis within one grain include tunnelling.", "Tunnelling isn't calculated again for the mean values without four-phonon scattering and with one isotope of each element, but is held at 0.21 W/(m K).", "By the fitted force constants, the lowest optical mode at Γ is 33 cm⁻¹, with 42% of its kinetic energy on S (15% on S3 and 13% on S1), 28% on Sn and 20% on K; and the lowest mode of the waves that double the cell, at q = (0, 1/2, 0), is 20 cm⁻¹, moving the atoms mostly along c, with 43% of its kinetic energy on S (12% on S3 and 10% on S2), 36% on Sn and 12% on K. Under 40 cm⁻¹ the fit can be off by tens of cm⁻¹, and can hide a weak instability. A mode can be low because its atoms are heavy, so these shares needn't show which atom is held most loosely.", "At 300 K its phonons are strongly damped. Heat then also shifts their frequencies, which is left out, and can change the value by a third or more.", "A separate calculation of its harmonic spectrum, by frozen waves, found no imaginary mode at its own wavevectors.", "The remaining notes are on the crystal's structure and ground state.", "Its volume ends 8% larger than in the measured structure from which it began, which is beyond the usual error."]}, "run_times": {"this_property": ["Drawing of randomly displaced supercells: 2 s on 4 vCPUs (AMD EPYC).", "r²SCAN single point, 74 runs: from 10 s (84 atoms, 4 k-points) to 90 s (140 atoms, 4 k-points) on 16 vCPUs, summing to 32 min.", "r²SCAN DFPT permittivity and Born charges with their ground state (28 atoms, 24 k-points, further k-points of its own for the field's response): 5 s on one H100 GPU.", "phono3py and FourPhonon, phonon Boltzmann transport with three-phonon scattering and randomly sampled four-phonon processes, after a fit of force constants to given forces (28 atoms, 225 three-phonon q-points): 9.3 min on 16 vCPUs (AMD EPYC).", "Together these used 11 vCPU-hours and 5 s of an H100."]}}